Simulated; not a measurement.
{"material": "amorphous Ti₇₄Ta₁₉Ba₇ oxide", "nominal_atomic_percent": {"Ba": 2.31, "O": 66.94, "Ta": 6.28, "Ti": 24.46}, "how_its_cells_were_made": "The learned potential PET-MAD-S 1.6 cooled 6 melts of about 98 atoms (starting temperature 3000 to 3400 K) at 67 to 76 K/ps, with its pressure corrected to DFT's, to 45% of their starting temperature, and then to 300 K in a few ps. VASP, in r²SCAN+rVV10 without spin, then relaxed each glass's atoms and volume at 0 K. Springs kept the hot anions from pairing. So fast a quench leaves more disorder than a real glass has, and the composition may really crystallise or unmix.", "cells": 6, "density": {"method": "The volume that VASP's r²SCAN+rVV10 gave after the learned potential's quench.", "known_error": "It was 4% from the measured density (root mean square) in 45 oxide glasses and dense films.", "g_per_cm3": 5.02}, "thermal_conductivity": {"method": "Calculated by the harmonic theory of Allen and Feldman, in r²SCAN+rVV10 without spin, by our plane-wave PAW DFT code. That relaxed each cell's atoms again at its volume, to 0.003 eV/Å, and found its force constants by perturbation theory, at 500 eV and Γ. They were interpolated to 4×4×4 wavevectors, with the long-ranged forces of the Born charges. A mode's diffusivity sums its couplings to the others by the heat flux, and we gave that sum's delta function a Gaussian's standard deviation of 1.2 meV, which is four spacings of the lower half of the modes. The modes have Bose–Einstein statistics, and the structure is frozen at every temperature. Anharmonicity, the long free paths of sound waves, any electrons' heat and a film's interfaces are left out.", "known_error": "It usually reads low, and it failed its check on films. For about 55 bulk oxide glasses at room temperature, it gave a median 0.8 of the measured value, and 0.65 to 1.1 for eight in ten. About a quarter of those were measured as diffusivities, which we multiplied by our own heat capacities. For 19 oxide and nitride films the median was 0.8 too, but that range was 0.5 to 1.6, and it predicted the changes between one laboratory's films no better than assuming none. In–Zn and In–Ga–Zn oxides read 0.45 to 0.75, and no oxide of Hf or Zr could be checked. Other temperatures are nearly unchecked, and the cold values can be much lower still, as Si₃N₄'s was at 100 K.", "numerical_tests": "In tests on three to fourteen oxide cells each, other k-points, a higher cutoff or HSE06 moved the value at 300 K by under 2%. Twice the atoms moved Al₂O₃'s by 2%, and SiO₂'s by −1 ± 8%. VASP's force constants, with our own sum, agreed within 3% in two cells.", "at_300_k_w_per_m_k": 0.948, "its_standard_error_over_the_cells": 0.03, "by_cell_at_300_k_w_per_m_k": {"1": 0.939, "2": 0.854, "3": 1.02, "4": 1.04, "5": 0.895, "6": 0.932}, "thermal_diffusivity_at_300_k_mm2_per_s": 0.379, "by_temperature_w_per_m_k": {"100 K": 0.431, "150 K": 0.625, "200 K": 0.769, "250 K": 0.873, "300 K": 0.948, "400 K": 1.04, "500 K": 1.1, "600 K": 1.13}}, "minimum_thermal_conductivity": {"method": "Cahill and Pohl's formula, for comparison, with the speeds of sound from Voigt's averages of VASP's r²SCAN+rVV10 elastic constants. For those a learned potential proposed how the ions follow a strain.", "known_error": "For about 75 oxides and nitrides, the value at 300 K was a median 1.0 times the measured one, and 0.7 to 1.6 for eight in ten. Such cells' Young's moduli average about a fifth under the measured ones, so the speeds are probably a tenth low.", "longitudinal_and_transverse_speeds_km_per_s": [5.55, 2.95], "at_300_k_w_per_m_k": 1.0, "at_high_temperature_w_per_m_k": 1.2}, "thermodynamics": {"method": "Our harmonic sums over the same r²SCAN+rVV10 modes of our DFT code, at constant volume.", "known_error": "They weren't checked against measurements. They leave out anharmonicity, expansion, the glass transition and the configurational entropy.", "heat_capacity_j_per_g_k": {"100 K": 0.192, "150 K": 0.3, "200 K": 0.385, "250 K": 0.45, "300 K": 0.497, "400 K": 0.56, "500 K": 0.596, "600 K": 0.618}, "vibrational_entropy_at_300_k_j_per_k_and_mole_of_atoms": 18.5, "zero_point_energy_mev_per_atom": 72.6}, "vibrations": {"method": "Our sums over the same harmonic r²SCAN+rVV10 modes and Allen–Feldman diffusivities of our DFT code, with the cells pooled. A participation ratio is 1 where all atoms share a mode's energy equally.", "known_error": "They weren't checked against measurements. In four cells of various glasses, VASP's wavenumbers agreed within about 5 cm⁻¹ (root mean square). So small a cell describes the lowest band poorly, and overstates a localised mode's participation ratio.", "columns": ["per cent of the modes", "their mean diffusivity in mm²/s", "per cent of the conductivity at 300 K", "their mean participation ratio at Γ", "per cent of the infrared intensity at Γ, by the Born charges of every cell"], "by_wavenumber_per_cm": {"0 to 50": [1.4, 0.937, 4.8, 0.12, 0.3], "50 to 100": [6.2, 0.492, 10.9, 0.17, 0.8], "100 to 150": [7.5, 0.437, 11.4, 0.35, 2.0], "150 to 200": [8.3, 0.41, 11.5, 0.43, 4.2], "200 to 250": [9.0, 0.402, 11.7, 0.44, 5.9], "250 to 300": [8.6, 0.398, 10.7, 0.45, 9.1], "300 to 350": [7.9, 0.371, 8.7, 0.46, 9.1], "350 to 400": [7.2, 0.332, 6.6, 0.43, 8.3], "400 to 450": [6.8, 0.311, 5.4, 0.39, 9.7], "450 to 500": [6.7, 0.291, 4.6, 0.37, 8.9], "500 to 550": [6.1, 0.277, 3.7, 0.36, 11.0], "550 to 600": [5.1, 0.278, 2.8, 0.34, 8.9], "600 to 650": [4.7, 0.266, 2.2, 0.27, 8.3], "650 to 700": [3.6, 0.219, 1.3, 0.25, 4.7], "700 to 750": [2.1, 0.258, 0.8, 0.27, 2.2], "750 to 800": [2.2, 0.369, 1.0, 0.27, 1.9], "800 to 850": [2.6, 0.352, 1.0, 0.25, 2.3], "850 to 900": [2.0, 0.306, 0.6, 0.19, 1.3], "900 to 950": [1.6, 0.183, 0.2, 0.12, 1.0], "950 to 1000": [0.4, 0.105, 0.0, 0.05, 0.3]}}, "dielectric_response": {"method": "Perturbation theory in r²SCAN+rVV10 by our DFT code, on a shifted 2×2×2 mesh, with the ions' part from the harmonic modes at Γ. One soft mode can dominate that part in a cell, so these are medians over every cell.", "known_error": "These weren't themselves checked against measurements. In 356 oxide cells both constants were a median 2% above those of a method in VASP, whose static constant erred by about 25% against measured oxides. That one was 1.6 to 1.8 times too high for five of nine films with much La or Zr, and only 0.4 to 0.6 of the four highest measured constants, those of Nb₂O₅, SrTa₂O₆, LaLuO₃ and a bismuth borate.", "electronic_dielectric_constant": 5.09, "static_dielectric_constant": 28.4, "mean_born_charges_e": {"Ba": 2.98, "O": -2.61, "Ta": 6.45, "Ti": 5.22}}, "run_times": ["r²SCAN+rVV10 relaxation, perturbation theory with a field and Allen–Feldman sums in our DFT code, 6 runs (97 to 99 atoms): 487 to 681 s each on 16 vCPUs (AMD EPYC, Intel Xeon)."]}